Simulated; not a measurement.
{"formula": "Sc2Mg2Hf3", "space_group": "Cmmm", "property": "plasma frequency and Fermi velocity", "method": {"name": "r²SCAN", "program": "The DFT code and BoltzTraP2 26.3.1", "known_error": "In our tests on 28 metals, its plasma frequencies missed the measured ones by 13% in the median and were mostly too high, most of all in the magnets Fe and FeSn, at 1.7 and 2.6 times the measured."}, "notes": ["BoltzTraP2 interpolated the bands from 1518 irreducible k-points. The sums over the Fermi surface are at 300 K, without spin–orbit coupling. The plasma frequency is Drude's, unscreened. All electrons are taken to have one mean free path λ, which isn't calculated. Correlations that make electrons heavier are left out."], "values": {"plasma_frequency_eV": 2.92, "rms_fermi_velocity_1e5_m_per_s": 2.64, "resistivity_times_mean_free_path_1e-16_ohm_m2": 18.0, "lowest_plasma_frequency_eV": 1.98, "highest_plasma_frequency_eV": 3.52, "resistivity_times_mean_free_path_along_best_axis_1e-16_ohm_m2": 12.7, "resistivity_times_mean_free_path_along_worst_axis_1e-16_ohm_m2": 40.3}, "structure": {"cell": {"a": 3.12, "b": 34.171, "c": 3.094}, "sites": [["Sc", "4i", 0, 0.1359, 0], ["Mg", "4j", 0, 0.2908, 0.5], ["Hf", "2a", 0, 0, 0], ["Hf", "4j", 0, 0.4341, 0.5]], "relaxed_in": "r²SCAN", "starting_structure": "a calculated one from the Alexandria database"}, "ground_state": {"method": "r²SCAN", "program": "dft", "energy_above_hull_meV_per_atom": 84, "magnetic_order": "none", "kind_of_order_is_decided_in_this_method": false}, "notes_on_the_results": {"notes": ["The plasma frequency is 3.52 eV along a, 3.06 along c and 1.98 along b, with a root mean square of 2.92. On their own k-mesh, these sums have 1.11 states per eV and atom at the Fermi level.", "The resistivity times λ is 12.7 × 10⁻¹⁶ Ω m² along a, 15.8 along c and 40.3 along b, with a harmonic mean of 18.0."]}, "run_times": {"this_property": ["r²SCAN single point with band energies (7 atoms, 308 k-points, bands at 96 k-points): 39 s on 4 vCPUs (Intel Xeon).", "r²SCAN single point with band energies, 6 runs (7 atoms, 308 k-points): from 13 s (bands at 263 k-points) to 65 s (bands at 1,518 k-points) on 16 vCPUs (Intel Xeon), summing to 2.6 min.", "BoltzTraP2, band interpolation and Boltzmann transport, 4 runs (7 atoms): from 4 s (8 bands, 96 irreducible k-points) to 16 s (8 bands, 1,518 irreducible k-points) on 4 vCPUs (AMD EPYC), summing to 30 s.", "Together these used 46 vCPU-minutes."]}}